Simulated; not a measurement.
{"series": "Guests in place of Ta at 0.0 and 4.6 Å in Ta(110)", "what_changes": "the guest", "about": "These values are gathered from the members' own records, and the series may have further members that aren't given here. A pair of members is compared in the methods that have both. The methods disagree on it if two put it in opposite orders, each by more than any stated margin, and it's otherwise too close to tell if one is within that margin. Signs are counted likewise. A percentage is null where the mean size is within the margin. Agreement between methods doesn't show that they're right.", "quantities": [{"quantity": "the formation energy at the inner site, in eV", "methods_and_checks": ["Plane-wave PAW DFT in VASP 6.6.1, with its usual datasets at 450 eV. rev-vdW-DF2 made the structures, from the proposals of the learned potential PET-MAD. RPBE, BEEF-vdW and r²SCAN+rVV10 are single points on those, with all lengths scaled to each one's own lattice. The face is an ideal one, in a small cell with no other defect, and energies are electronic unless they say otherwise. The outer site is that element's outermost, and the inner one the deepest that was calculated on the same sublattice, each with its depth under the face's outermost atoms. B, C, N, O, P, S, the halogens, Ga, As, In and Sb are counted from their hydrides less H2, H from H2, Mn from its free atom, and the rest from their solids. Our check against measurements, mostly quoted ones, had only lone atoms in pure metals, with no halogen and only two on a lattice site. It added the interstitials' zero-point energies. For the deepest H's energy against the enthalpy of solution in the bulk, in 14 cases (H), rev-vdW-DF2 was off by a mean 0.11 eV (24% of their mean size), and by 21% in the changes between them, which met our mark. The first figure is 42% in RPBE, 52% in BEEF-vdW and 23% in r²SCAN+rVV10. For the face's state against the deepest, beside the enthalpy of segregation, in 15 cases (C, S, Si and H), rev-vdW-DF2 was off by a mean 0.29 eV (23% of their mean size), and by 56% in the changes between them, which missed our mark. The first figure is 25% in RPBE, 25% in BEEF-vdW and 30% in r²SCAN+rVV10. Those on a lattice site were off by 0.70 eV (50%) and 0.75 eV (79%), against measurements that we had marked beforehand as weak."], "members": [{"member": "B", "note": "At 0.0 Å the guest lies 0.9 Å off the site, beside or over the vacancy, rather than in it. The state at 2.2 Å has one of the film's atoms 1.2 Å off its site, so its energy includes that rearrangement."}, {"member": "C", "note": "At 0.0 Å the guest lies 1.3 Å off the site, beside or over the vacancy, rather than in it. At 4.6 Å the guest lies 1.5 Å off the site, beside or over the vacancy, rather than in it. The state at 2.2 Å isn't the lowest that was found. A structure with one of the film's atoms moved by over 1.5 Å lies 1.65 eV lower, in rev-vdW-DF2 on the structures' mesh, and such structures weren't sought for themselves.", "rev-vdW-DF2": 2.9, "RPBE": 3.18, "BEEF-vdW": 3.1, "r²SCAN+rVV10": 3.13}, {"member": "N", "note": "At 0.0 Å the guest lies 1.8 Å off the site, beside or over the vacancy, rather than in it. At 4.6 Å the guest lies 1.6 Å off the site, beside or over the vacancy, rather than in it. The state at 2.2 Å isn't the lowest that was found. A structure with one of the film's atoms moved by over 1.5 Å lies 1.45 eV lower, in rev-vdW-DF2 on the structures' mesh, and such structures weren't sought for themselves."}, {"member": "O", "note": "At 0.0 Å the guest lies 1.7 Å off the site, beside or over the vacancy, rather than in it. At 4.6 Å the guest lies 1.5 Å off the site, beside or over the vacancy, rather than in it. The state at 0.0 Å isn't the lowest that was found. A structure with the guest over 2.4 Å from the site lies 0.38 eV lower, in rev-vdW-DF2 on the structures' mesh, and such structures weren't sought for themselves.", "rev-vdW-DF2": 0.4}, {"member": "Mg", "note": "The state at 2.2 Å may be a magnet, as its test with spin gave no usable energy.", "rev-vdW-DF2": 1.07, "RPBE": 1.02, "BEEF-vdW": 1.07, "r²SCAN+rVV10": 1.09}, {"member": "Al"}, {"member": "Si"}, {"member": "S", "note": "At 0.0 Å the guest lies 1.3 Å off the site, beside or over the vacancy, rather than in it.", "rev-vdW-DF2": 0.0}, {"member": "Cl", "note": "At 0.0 Å the guest lies 2.1 Å off the site, beside or over the vacancy, rather than in it. At 4.6 Å the guest lies 0.8 Å off the site, beside or over the vacancy, rather than in it.", "rev-vdW-DF2": 2.17, "RPBE": 2.87, "BEEF-vdW": 2.65, "r²SCAN+rVV10": 2.4}, {"member": "Ti"}, {"member": "Mn", "note": "The state at 0.0 Å has almost no net moment in rev-vdW-DF2 and BEEF-vdW, and a second start, from scratch, found no lower state. The state at 2.2 Å has almost no net moment in rev-vdW-DF2, RPBE, BEEF-vdW and r²SCAN+rVV10, and a second start, from scratch, found no lower state. The state at 4.6 Å has almost no net moment in rev-vdW-DF2, RPBE, BEEF-vdW and r²SCAN+rVV10, and a second start, from scratch, found no lower state.", "rev-vdW-DF2": -3.98, "RPBE": -3.23, "BEEF-vdW": -3.37, "r²SCAN+rVV10": -3.11}, {"member": "Co", "note": "The state at 0.0 Å has almost no net moment in rev-vdW-DF2, RPBE and BEEF-vdW, and a second start, from scratch, found no lower state. The state at 2.2 Å has a moment in r²SCAN+rVV10 that differs from rev-vdW-DF2's by over 0.8 μB, so that method's structure may differ too. The state at 2.2 Å has almost no net moment in rev-vdW-DF2, and a second start, from scratch, found no lower state. The state at 4.6 Å has almost no net moment in rev-vdW-DF2, RPBE and BEEF-vdW, and a second start, from scratch, found no lower state.", "rev-vdW-DF2": -0.08, "RPBE": -0.03, "BEEF-vdW": 0.0, "r²SCAN+rVV10": 0.1}, {"member": "Ni", "rev-vdW-DF2": -0.04, "RPBE": -0.02, "BEEF-vdW": 0.03}, {"member": "Cu", "BEEF-vdW": 0.7}, {"member": "Zn", "RPBE": 0.4}, {"member": "Ga", "rev-vdW-DF2": -1.74, "RPBE": -1.38, "BEEF-vdW": -1.53, "r²SCAN+rVV10": -1.94}, {"member": "Ge", "r²SCAN+rVV10": -0.5}, {"member": "Br", "note": "At 0.0 Å the guest lies 2.1 Å off the site, beside or over the vacancy, rather than in it.", "rev-vdW-DF2": 2.12, "RPBE": 2.87, "BEEF-vdW": 2.6, "r²SCAN+rVV10": 2.42}, {"member": "Zr"}, {"member": "Nb", "rev-vdW-DF2": -0.01, "RPBE": -0.01, "BEEF-vdW": -0.01, "r²SCAN+rVV10": 0.0}, {"member": "Mo", "r²SCAN+rVV10": -0.4}, {"member": "Ru", "rev-vdW-DF2": -1.17, "RPBE": -1.14, "BEEF-vdW": -1.16, "r²SCAN+rVV10": -1.29}, {"member": "Rh", "rev-vdW-DF2": -1.37, "RPBE": -1.32, "BEEF-vdW": -1.3, "r²SCAN+rVV10": -1.43}, {"member": "Pd"}, {"member": "Ag"}, {"member": "In", "rev-vdW-DF2": -1.86, "RPBE": -1.39, "BEEF-vdW": -1.65, "r²SCAN+rVV10": -2.08}, {"member": "Sn", "RPBE": -0.07, "BEEF-vdW": -0.06}, {"member": "Sb", "rev-vdW-DF2": -1.65, "RPBE": -1.14, "BEEF-vdW": -1.47, "r²SCAN+rVV10": -1.85}, {"member": "I", "note": "At 0.0 Å the guest lies 2.1 Å off the site, beside or over the vacancy, rather than in it.", "rev-vdW-DF2": 1.66, "RPBE": 2.43, "BEEF-vdW": 2.08, "r²SCAN+rVV10": 1.8}, {"member": "Hf", "BEEF-vdW": 0.4, "r²SCAN+rVV10": 0.4}, {"member": "W", "BEEF-vdW": -0.2}, {"member": "Ir", "rev-vdW-DF2": -1.91, "RPBE": -1.84, "BEEF-vdW": -1.83, "r²SCAN+rVV10": -2.08}]}, {"quantity": "the energy at the outer site over that at the inner, in eV", "methods_and_checks": ["Plane-wave PAW DFT in VASP 6.6.1, with its usual datasets at 450 eV. rev-vdW-DF2 made the structures, from the proposals of the learned potential PET-MAD. RPBE, BEEF-vdW and r²SCAN+rVV10 are single points on those, with all lengths scaled to each one's own lattice. The face is an ideal one, in a small cell with no other defect, and energies are electronic unless they say otherwise. The outer site is that element's outermost, and the inner one the deepest that was calculated on the same sublattice, each with its depth under the face's outermost atoms. B, C, N, O, P, S, the halogens, Ga, As, In and Sb are counted from their hydrides less H2, H from H2, Mn from its free atom, and the rest from their solids. Our check against measurements, mostly quoted ones, had only lone atoms in pure metals, with no halogen and only two on a lattice site. It added the interstitials' zero-point energies. For the deepest H's energy against the enthalpy of solution in the bulk, in 14 cases (H), rev-vdW-DF2 was off by a mean 0.11 eV (24% of their mean size), and by 21% in the changes between them, which met our mark. The first figure is 42% in RPBE, 52% in BEEF-vdW and 23% in r²SCAN+rVV10. For the face's state against the deepest, beside the enthalpy of segregation, in 15 cases (C, S, Si and H), rev-vdW-DF2 was off by a mean 0.29 eV (23% of their mean size), and by 56% in the changes between them, which missed our mark. The first figure is 25% in RPBE, 25% in BEEF-vdW and 30% in r²SCAN+rVV10. Those on a lattice site were off by 0.70 eV (50%) and 0.75 eV (79%), against measurements that we had marked beforehand as weak."], "members": [{"member": "B", "note": "At 0.0 Å the guest lies 0.9 Å off the site, beside or over the vacancy, rather than in it. The state at 2.2 Å has one of the film's atoms 1.2 Å off its site, so its energy includes that rearrangement.", "rev-vdW-DF2": -1.08, "RPBE": -1.22, "BEEF-vdW": -1.26, "r²SCAN+rVV10": -1.25}, {"member": "C", "note": "At 0.0 Å the guest lies 1.3 Å off the site, beside or over the vacancy, rather than in it. At 4.6 Å the guest lies 1.5 Å off the site, beside or over the vacancy, rather than in it. The state at 2.2 Å isn't the lowest that was found. A structure with one of the film's atoms moved by over 1.5 Å lies 1.65 eV lower, in rev-vdW-DF2 on the structures' mesh, and such structures weren't sought for themselves.", "rev-vdW-DF2": -1.52, "RPBE": -1.54, "BEEF-vdW": -1.66, "r²SCAN+rVV10": -1.68}, {"member": "N", "note": "At 0.0 Å the guest lies 1.8 Å off the site, beside or over the vacancy, rather than in it. At 4.6 Å the guest lies 1.6 Å off the site, beside or over the vacancy, rather than in it. The state at 2.2 Å isn't the lowest that was found. A structure with one of the film's atoms moved by over 1.5 Å lies 1.45 eV lower, in rev-vdW-DF2 on the structures' mesh, and such structures weren't sought for themselves.", "rev-vdW-DF2": -1.27, "RPBE": -1.42, "BEEF-vdW": -1.53, "r²SCAN+rVV10": -1.43}, {"member": "O", "note": "At 0.0 Å the guest lies 1.7 Å off the site, beside or over the vacancy, rather than in it. At 4.6 Å the guest lies 1.5 Å off the site, beside or over the vacancy, rather than in it. The state at 0.0 Å isn't the lowest that was found. A structure with the guest over 2.4 Å from the site lies 0.38 eV lower, in rev-vdW-DF2 on the structures' mesh, and such structures weren't sought for themselves.", "rev-vdW-DF2": -1.7, "RPBE": -1.87, "BEEF-vdW": -1.97, "r²SCAN+rVV10": -1.84}, {"member": "Mg", "note": "The state at 2.2 Å may be a magnet, as its test with spin gave no usable energy.", "rev-vdW-DF2": -1.17, "RPBE": -1.08, "BEEF-vdW": -1.14, "r²SCAN+rVV10": -1.2}, {"member": "Al", "RPBE": -0.5}, {"member": "Si", "rev-vdW-DF2": -0.57}, {"member": "S", "note": "At 0.0 Å the guest lies 1.3 Å off the site, beside or over the vacancy, rather than in it.", "rev-vdW-DF2": -2.08, "RPBE": -2.34, "BEEF-vdW": -2.35, "r²SCAN+rVV10": -2.4}, {"member": "Cl", "note": "At 0.0 Å the guest lies 2.1 Å off the site, beside or over the vacancy, rather than in it. At 4.6 Å the guest lies 0.8 Å off the site, beside or over the vacancy, rather than in it.", "rev-vdW-DF2": -3.37, "RPBE": -3.69, "BEEF-vdW": -3.73, "r²SCAN+rVV10": -3.73}, {"member": "Ti"}, {"member": "Mn", "note": "The state at 0.0 Å has almost no net moment in rev-vdW-DF2 and BEEF-vdW, and a second start, from scratch, found no lower state. The state at 2.2 Å has almost no net moment in rev-vdW-DF2, RPBE, BEEF-vdW and r²SCAN+rVV10, and a second start, from scratch, found no lower state. The state at 4.6 Å has almost no net moment in rev-vdW-DF2, RPBE, BEEF-vdW and r²SCAN+rVV10, and a second start, from scratch, found no lower state.", "rev-vdW-DF2": 0.12, "RPBE": 0.07, "BEEF-vdW": 0.05, "r²SCAN+rVV10": -0.04}, {"member": "Co", "note": "The state at 0.0 Å has almost no net moment in rev-vdW-DF2, RPBE and BEEF-vdW, and a second start, from scratch, found no lower state. The state at 2.2 Å has a moment in r²SCAN+rVV10 that differs from rev-vdW-DF2's by over 0.8 μB, so that method's structure may differ too. The state at 2.2 Å has almost no net moment in rev-vdW-DF2, and a second start, from scratch, found no lower state. The state at 4.6 Å has almost no net moment in rev-vdW-DF2, RPBE and BEEF-vdW, and a second start, from scratch, found no lower state.", "RPBE": -0.26, "BEEF-vdW": -0.29}, {"member": "Ni", "BEEF-vdW": -0.5}, {"member": "Cu", "rev-vdW-DF2": -0.57, "BEEF-vdW": -0.7, "r²SCAN+rVV10": -0.6}, {"member": "Zn", "rev-vdW-DF2": -0.67, "r²SCAN+rVV10": -0.69}, {"member": "Ga", "rev-vdW-DF2": -0.69}, {"member": "Ge", "rev-vdW-DF2": -0.86, "RPBE": -0.9, "BEEF-vdW": -0.95}, {"member": "Br", "note": "At 0.0 Å the guest lies 2.1 Å off the site, beside or over the vacancy, rather than in it.", "rev-vdW-DF2": -3.57, "RPBE": -3.91, "BEEF-vdW": -3.92, "r²SCAN+rVV10": -3.99}, {"member": "Zr", "RPBE": -0.89, "r²SCAN+rVV10": -1.0}, {"member": "Nb"}, {"member": "Mo"}, {"member": "Ru", "BEEF-vdW": 0.1, "r²SCAN+rVV10": 0.23}, {"member": "Rh", "rev-vdW-DF2": -0.01, "RPBE": -0.13, "r²SCAN+rVV10": -0.03}, {"member": "Pd", "BEEF-vdW": -0.5}, {"member": "Ag", "rev-vdW-DF2": -0.7, "BEEF-vdW": -0.88}, {"member": "In", "rev-vdW-DF2": -1.11, "RPBE": -1.13, "BEEF-vdW": -1.18, "r²SCAN+rVV10": -1.09}, {"member": "Sn", "rev-vdW-DF2": -1.27, "RPBE": -1.28, "BEEF-vdW": -1.32, "r²SCAN+rVV10": -1.27}, {"member": "Sb", "rev-vdW-DF2": -1.55, "RPBE": -1.57, "BEEF-vdW": -1.58, "r²SCAN+rVV10": -1.6}, {"member": "I", "note": "At 0.0 Å the guest lies 2.1 Å off the site, beside or over the vacancy, rather than in it.", "rev-vdW-DF2": -3.33, "RPBE": -3.62, "BEEF-vdW": -3.58, "r²SCAN+rVV10": -3.56}, {"member": "Hf", "rev-vdW-DF2": -0.64, "r²SCAN+rVV10": -0.65}, {"member": "W", "rev-vdW-DF2": 0.4, "r²SCAN+rVV10": 0.43}, {"member": "Ir", "rev-vdW-DF2": 0.26, "BEEF-vdW": 0.1, "r²SCAN+rVV10": 0.23}]}]}